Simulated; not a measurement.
{"formula": "HfV2Ga4", "space_group": "I4/mmm", "property": "orbital make-up of the electronic states", "method": {"name": "r²SCAN, with Löwdin's projections of the states", "program": "our DFT code", "known_error": "In our tests on 61 crystals, our DFT code and VASP agreed within 0.05 eV on a centre and 1 point on a share nine times in ten, but another choice of orbitals often changes a share by 10 to 60% of itself, and typically moves a centre by 0.1 eV, or by 0.3 for an early metal's d and 0.7 for a metal's p."}, "notes": ["Our DFT code projects the states on free atoms' orbitals, made orthogonal by Löwdin's method, and our own script averages over energy, so counts and shares are approximate.", "A shell's centre is the mean energy of the middle 80% of its filled states, over all its element's atoms, and its marks are the means around their 10% and 90% points. Its count includes its share of the bonds, so a formally empty shell has one too.", "Energies are from the Fermi level, and states are counted down to −17 eV. A shell may have gaps between its marks, so its centre is a mean and needn't be a level. Weight in a distant band can pull a mark far out, and the centre too.", "Densities of states are of both spins, and are converged to about 5%, except beside narrow peaks and in dips. Those at the Fermi level are averaged over about 0.1 eV, so beside a steep edge they take in its tail.", "The rest of the states lies in shells that aren't named, such as most elements' outer s, or in no orbital, as between the atoms. Most metals' empty p shells aren't projected on, so their neighbours' counts and shares take in part of that weight.", "These states are calculated without spin–orbit coupling, which would split Hf 5d."], "caution": "The crystal's structure or ground state is in some doubt; see the notes after the results.", "structure": {"cell": {"a": 6.421, "c": 5.206}, "sites": [["Hf", "2a", 0, 0, 0], ["V", "4d", 0, 0.5, 0.25], ["Ga", "8h", 0.3031, 0.3031, 0]], "relaxed_in": "r²SCAN", "starting_structure": "a calculated one from the Materials Project"}, "values": {"filled_shells": {"Hf 5d": {"electrons_per_atom": 3.1, "centre_eV": -2.43, "lower_mark_eV": -7.1, "upper_mark_eV": -0.5}, "V 3d": {"electrons_per_atom": 4.0, "centre_eV": -1.9, "lower_mark_eV": -4.5, "upper_mark_eV": -0.7}, "Ga 4s": {"electrons_per_atom": 1.0, "centre_eV": -7.51, "lower_mark_eV": -10.5, "upper_mark_eV": -3.4}, "Ga 4p": {"electrons_per_atom": 2.3, "centre_eV": -3.92, "lower_mark_eV": -8.5, "upper_mark_eV": -1.4}}, "states_at_the_fermi_level_per_eV_per_atom": 0.17, "mean_states_per_eV_per_atom_in_ranges_from_the_fermi_level": {"−1.5 to 0 eV": 0.55, "−0.3 to 0 eV": 0.17, "0 to 0.3 eV": 0.47, "0 to 1.5 eV": 0.62}, "shares_at_the_fermi_level_percent": {"V 3d": 43, "Hf 5d": 36, "Ga 4p": 16, "Ga 4s": 2, "the rest": 3}, "states_at_the_fermi_level_per_eV_per_atom_of_its_element": {"Hf 5d": 0.42, "V 3d": 0.25, "Ga 4s": 0.006, "Ga 4p": 0.048}}, "ground_state": {"method": "r²SCAN", "program": "our DFT code", "energy_above_hull_meV_per_atom": 0, "magnetic_order": "antiferromagnetic"}, "notes_on_the_results": {"notes": ["Within 1.5 eV of the Fermi level the density of states, per eV and atom and averaged over about 0.1 eV, is highest (1.24) at the upper end of that range. Within 1.5 eV of the Fermi level it is lowest (0.14) at −0.10 eV.", "The remaining notes are on the crystal's structure and ground state.", "Only some starts reach its moments, and DFT often gives such a metal moments that the real one lacks, so this one's may not be real."]}, "run_times": {"this_property": ["Our DFT code, r²SCAN single point with density of states (14 atoms, 252 k-points, 1,300-point k-mesh for the density of states, spin-polarised): 53 s on 16 vCPUs (AMD EPYC)."]}}